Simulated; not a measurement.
{"formula": "Sr2Pt6GaB", "space_group": "R-3m", "property": "orbital make-up of the electronic states", "method": {"name": "r²SCAN, with Löwdin's projections of the states", "program": "our DFT code", "known_error": "In our tests on 61 crystals, our DFT code and VASP agreed within 0.05 eV on a centre and 1 point on a share nine times in ten, but another choice of orbitals often changes a share by 10 to 60% of itself, and typically moves a centre by 0.1 eV, or by 0.3 for an early metal's d and 0.7 for a metal's p."}, "notes": ["Our DFT code projects the states on free atoms' orbitals, made orthogonal by Löwdin's method, and our own script averages over energy, so counts and shares are approximate.", "A shell's centre is the mean energy of the middle 80% of its filled states, over all its element's atoms, and its marks are the means around their 10% and 90% points. Its count includes its share of the bonds, so a formally empty shell has one too.", "Energies are from the Fermi level, and states are counted down to −12 eV, or −17 for Ga 4s, Ga 4p and B 2p. A shell may have gaps between its marks, so its centre is a mean and needn't be a level. Weight in a distant band can pull a mark far out, and the centre too.", "Densities of states are of both spins, and are converged to about 5%, except beside narrow peaks and in dips. Those at the Fermi level are averaged over about 0.1 eV, so beside a steep edge they take in its tail.", "The rest of the states lies in shells that aren't named, such as most elements' outer s, or in no orbital, as between the atoms. Most metals' empty p shells aren't projected on, so their neighbours' counts and shares take in part of that weight.", "The empty d shell of Sr is projected on for the shares, and not for the counts.", "The d shell of Sr is wide enough to take in part of the neighbours' states, so its weight at the Fermi level can be too high.", "These states are calculated without spin–orbit coupling, which would split Pt 5d."], "values": {"filled_shells": {"Pt 5d": {"electrons_per_atom": 9.1, "centre_eV": -3.01, "lower_mark_eV": -5.3, "upper_mark_eV": -1.2}, "Ga 4s": {"electrons_per_atom": 1.3, "centre_eV": -7.13, "lower_mark_eV": -8.6, "upper_mark_eV": -2.9}, "Ga 4p": {"electrons_per_atom": 2.4, "centre_eV": -3.34, "lower_mark_eV": -6.2, "upper_mark_eV": -1.1}, "B 2p": {"electrons_per_atom": 2.7, "centre_eV": -4.98, "lower_mark_eV": -7.2, "upper_mark_eV": -0.7}}, "states_at_the_fermi_level_per_eV_per_atom": 0.33, "mean_states_per_eV_per_atom_in_ranges_from_the_fermi_level": {"−1.5 to 0 eV": 0.66, "−0.3 to 0 eV": 0.37, "0 to 0.3 eV": 0.31, "0 to 1.5 eV": 0.28}, "shares_at_the_fermi_level_percent": {"Pt 5d": 44, "B 2p": 12, "Sr 4d": 10, "Ga 4p": 9, "Ga 4s": 1, "the rest": 24}, "states_at_the_fermi_level_per_eV_per_atom_of_its_element": {"Sr 4d": 0.17, "Pt 5d": 0.24, "Ga 4s": 0.031, "Ga 4p": 0.29, "B 2p": 0.41}}, "structure": {"cell": {"a": 5.79, "c": 19.096}, "sites": [["Sr", "6c", 0, 0, 0.2873], ["Pt", "18h", 0.1568, 0.8432, 0.1063], ["Ga", "3a", 0, 0, 0], ["B", "3b", 0, 0, 0.5]], "relaxed_in": "r²SCAN", "starting_structure": "a calculated one from the Alexandria database"}, "ground_state": {"method": "r²SCAN", "program": "our DFT code", "energy_above_hull_meV_per_atom": 41, "magnetic_order": "none"}, "notes_on_the_results": {"notes": ["Within 1.5 eV of the Fermi level the density of states, per eV and atom and averaged over about 0.1 eV, is highest (1.36) at −1.30 eV. Within 1.5 eV of the Fermi level it is lowest (0.17) at +0.65 eV."]}, "run_times": {"this_property": ["Our DFT code, r²SCAN single point with density of states, 2 runs (10 atoms, 8×8×8 k-mesh, 14×14×14 k-mesh for the density of states): 28 to 30 s each on 16 vCPUs (AMD EPYC).", "Of these, the runs added for the analysis of the shells (methods run: r²SCAN) used 7.5 vCPU-minutes.", "Of these, the runs added for the analysis of the Fermi level (methods run: r²SCAN) used 8.0 vCPU-minutes.", "A calculation may also rest on runs that weren't added for it."]}}